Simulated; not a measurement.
{"material": "A free film of non-polar orthorhombic (Pbcn) HfO2 with (111) faces, 5 layers of cations thick, at its crystal's own lattice, bare", "series": ["A free film of HfO2 with faces that come from the fluorite cube's {111}, 5 layers of cations thick, at its crystal's own lattice, bare. What changes is the phase and its face.", "A free film of HfO2, about 1.5 nm thick, at its crystal's own lattice, bare. What changes is the phase and its face.", "A free film of a compound in the phase non-polar orthorhombic (Pbcn) with (111) faces, 5 layers of cations thick, at its crystal's own lattice, bare. What changes is the compound.", "A free film of non-polar orthorhombic (Pbcn) HfO2 with (111) faces, at its crystal's own lattice, bare. What changes is the thickness.", "A free film of non-polar orthorhombic (Pbcn) HfO2 with (111) faces, 5 layers of cations thick, bare. What changes is the strain.", "A free film of non-polar orthorhombic (Pbcn) HfO2 with (111) faces, 5 layers of cations thick, at its crystal's own lattice, with both faces ended alike. What changes is the ending."], "method": "Plane-wave PAW DFT in VASP 6.6.1, with static nuclei and a 600 eV cutoff, on a neutral periodic film of Hf20O40 with 14 Å of vacuum and a dipole correction. It was cut from the crystal's r²SCAN+rVV10 structure (indexed on a cell of 4.899, 5.708 and 5.204 Å at 90.0°, 90.0° and 90.0°), with a face of 7.148 × 7.523 Å at 116.5°. Energies are on a 1×2 k-mesh that is shifted off Γ. Levels are on a 2×2 one with Γ, which can miss a band's edge, and so are HSE06's energies, as differences from r²SCAN+rVV10's. One-shot HSE06 is HSE06's energy and levels on r²SCAN+rVV10's orbitals, without self-consistency. There is no vibrational energy, substrate or electrode. The learned potential PET-MAD, with an electrostatic term of ours, relaxed 272 arrangements of a face on 1 cut between the layers of cations, with the inside held, and then 25 whole films. It also relaxed 16 starts made from the forms that like films take at another thickness or strain, in a smaller cell or in a like compound. With steps from PET-MAD, r²SCAN+rVV10 relaxed 4 structures, and this is the lowest that keeps the phase. The others ended +0.03, +0.04 and -1.60 eV from it. No larger cell was searched, and no other phase unless this film or a like one fell into it. Every atom was free, with no symmetry. The other functionals' values are single points on that structure and on its crystal's. By our own marks, a film keeps its phase if at most a twentieth of its middle layers' bonds break, as few are new, and as vectors they lie within 0.35 Å of the crystal's on average. A bond that moves by over 1.2 Å counts as broken.", "known_errors": ["r²SCAN+rVV10's bare surface energies, as means over Wulff shapes, against 17 measured on oxides, nearly all by calorimetry on powders: 28% off on average (our mark is 25%), and 7 are too large in size; the changes between them are 79% off (mark 50%), and 37 of 49 go the right way. This missed our marks. The measurements disagree too: monoclinic ZrO2 has 3.45 J/m² by its heat of solution (Radha et al., 2009), and 1.93 by that of adsorbing water (Drazin and Castro, 2015).", "r²SCAN+rVV10's shifts of the outer atoms, against 18 from diffraction on TiO2, Al2O3, MgO and ZnO: 64% off on average (our mark is 40%), and 12 are too large in size; 16 of 18 have the right sign. This missed our marks.", "The crystals' ionisation energies in HSE06, one-shot or self-consistent, against 9 from photoemission on oxides and GaN: 7% off on average (our mark is 10%), and 3 are too large in size; the changes between them are 71% off (mark 50%), and 24 of 27 go the right way. This missed our marks.", "A search with twice the effort, from another seed, found a lower form, by over 0.02 J/m², in 0 of 40 bare films that keep their phase. The largest gain was 0.00 J/m², or 0% of their mean surface energy.", "The records give the forms so found, but a film with no such start may have missed as much.", "In PBEsol, Quantum ESPRESSO's energies for each area differ from VASP's by 1.1% on average, in 82 of our bare films.", "On average over the 348 of our bare HfO2 films that had both, one-shot HSE06 differs from self-consistent HSE06 by 0.3% in the energy for each area, +0.05 eV (+0.6%) in the ionisation energy and +0.13 eV (+2.5%) in the gap.", "Another code, our DFT code, with its own PAW files, puts the polar, antipolar and tetragonal crystals' r²SCAN+rVV10 energies over the monoclinic's within 2.1 meV per cation of VASP's, and within 3.5%."], "doubts": ["Some of these results are doubtful; see the notes after them."], "thickness_at_the_crystal's_density_nm": 1.51, "r²SCAN+rVV10_phase": "Of the 42 bonds that its middle has as cut, it has broken 0, and it has made 0 new. As vectors they lie 0.04 Å from the crystal's. The coordination there is 5.9. So it keeps its phase. It is only metastable, as another film that was found lies 1.60 eV a cell (80 meV per cation) lower in r²SCAN+rVV10, at the same lattice. Of the 42 bonds that that one's middle has as cut, it has broken 0, and it has made 6 new. As vectors they lie 0.51 Å from the crystal's. The coordination there is 6.7. So it has left its phase, as it was cut. Of the compound's crystals that we calculated, each turned and strained to fit, the nearest to its middle is monoclinic (P2₁/c), with the atoms a root-mean-square 0.04 Å off, and the next is non-polar orthorhombic (Pbcn), at 0.42 Å.", "energies": {"about": "The film's energy over that of its crystal, for the area of its two faces, so it's their mean.", "surface_energy_J_per_m2": {"r²SCAN+rVV10": 1.707, "r²SCAN": 1.488, "PBEsol": 1.371, "LDA": 1.572, "one-shot HSE06": 1.355, "spread_as_percent_of_the_main_value": 21}, "the_compound's_usual_phase": "monoclinic (P2₁/c)", "the_film's_energy_over_that_phase's_crystal_meV_per_cation": {"r²SCAN+rVV10": 632.9, "r²SCAN": 539.5, "PBEsol": 544.9, "LDA": 656.9, "one-shot HSE06": 472.4}, "its_own_crystal's_part_of_that_meV_per_cation": {"r²SCAN+rVV10": 120.4, "r²SCAN": 92.7, "PBEsol": 133.1, "LDA": 184.9, "one-shot HSE06": 65.4}}, "r²SCAN+rVV10_stress": {"about": "The film's stress beyond its crystal's, as the mean of its two faces. It's positive where a face would shrink, and x is along the cell's first axis.", "surface_stress_N_per_m": {"xx": 1.68, "yy": 1.63, "xy": -0.56}}, "levels_eV": {"the_top's_vacuum_over_the_bottom's": {"r²SCAN+rVV10": 0.0, "r²SCAN": 0.0, "PBEsol": 0.0, "LDA": 0.0}, "about_the_edges": "Against the vacuum beside each face. The film's own edges are its last filled and first empty levels, wherever in the film they lie. The crystal's edges are those of the bulk, placed by the mean potential at the middle layers' cations, so they leave out surface states and confinement.", "the_film's_own_edges": {"r²SCAN+rVV10": {"top": {"ionisation_energy": 7.04, "electron_affinity": 2.48}, "bottom": {"ionisation_energy": 7.04, "electron_affinity": 2.48}, "gap": 4.56}, "one-shot HSE06": {"top": {"ionisation_energy": 7.79, "electron_affinity": 2.06}, "bottom": {"ionisation_energy": 7.79, "electron_affinity": 2.06}, "gap": 5.73}}, "the_crystal's_edges": {"r²SCAN+rVV10": {"top": {"ionisation_energy": 7.87, "electron_affinity": 2.48}, "bottom": {"ionisation_energy": 7.87, "electron_affinity": 2.48}, "gap": 5.39}, "one-shot HSE06": {"top": {"ionisation_energy": 8.6, "electron_affinity": 2.01}, "bottom": {"ionisation_energy": 8.6, "electron_affinity": 2.01}, "gap": 6.59}}}, "r²SCAN+rVV10_structure": {"about": "Coordinations are Hoppe's effective ones, with their weighted bond lengths. An anion's charge is Bader's, with its hydrogens'. A face's anions are those down to 1.2 Å under its outer layer of cations.", "space_group_within_0.05_A": "P-1", "its_cut_leaves_two_like_faces": true, "the_crystal": {"coordination": 5.9, "bond_A": 2.081, "bader_charge_e": 2.67, "anions": ["8 O on 3 cations at 2.09 Å, -1.33 e"]}, "layers_of_cations_from_the_top": {"coordination": [4.9, 5.9, 5.9, 5.9, 4.9], "bond_A": [2.046, 2.08, 2.079, 2.08, 2.046], "bader_charge_e": [2.61, 2.67, 2.67, 2.67, 2.61]}, "spacings_between_them_A": [3.018, 3.029, 3.029, 3.018], "their_changes_from_the_crystal's_percent": [-0.3, 0.1, 0.1, -0.2], "each_face's_anions_and_any_foreign_ones_inside": {"top": ["3 O on 2 cations at 1.98 Å, -1.26 e", "4 O on 3 cations at 2.12 Å, -1.35 e"], "bottom": ["3 O on 2 cations at 1.98 Å, -1.26 e", "4 O on 3 cations at 2.12 Å, -1.35 e"]}, "cell_A": [[7.148, 0.0, 0.0], [-3.358, 6.731, 0.0], [0.0, 0.0, 28.4]], "fractional_positions": {"O": "0.4347 0.1009 0.7536; 0.0557 0.1343 0.7436; 0.8879 0.4384 0.7409; 0.4657 0.5047 0.7242; 0.2768 0.7289 0.7138; 0.8600 0.7859 0.6883; 0.6940 0.0928 0.6810; 0.3160 0.1315 0.6673; 0.0970 0.3849 0.6495; 0.7146 0.4166 0.6400; 0.5336 0.7197 0.6338; 0.1266 0.7784 0.6114; 0.9392 0.0132 0.6022; 0.5253 0.0690 0.5801; 0.3548 0.3772 0.5736; 0.9707 0.4051 0.5632; 0.7550 0.6675 0.5446; 0.3752 0.6974 0.5317; 0.2011 0.0017 0.5257; 0.7874 0.0585 0.5047; 0.6050 0.2939 0.4953; 0.1914 0.3508 0.4744; 0.0173 0.6550 0.4684; 0.6375 0.6850 0.4554; 0.4218 0.9474 0.4369; 0.0377 0.9752 0.4265; 0.8673 0.2835 0.4199; 0.4533 0.3392 0.3978; 0.2660 0.5740 0.3886; 0.8590 0.6327 0.3662; 0.6779 0.9358 0.3600; 0.2955 0.9674 0.3506; 0.0764 0.2209 0.3327; 0.6985 0.2595 0.3190; 0.5324 0.5665 0.3117; 0.1156 0.6233 0.2861; 0.9267 0.8476 0.2758; 0.5046 0.9139 0.2591; 0.3367 0.2179 0.2565; 0.9579 0.2513 0.2464", "Hf": "0.1664 0.9513 0.7194; 0.1321 0.4050 0.7193; 0.6101 0.3198 0.7118; 0.5838 0.8043 0.7011; 0.8126 0.6953 0.6164; 0.8011 0.1967 0.6153; 0.2561 0.0967 0.5978; 0.2533 0.5903 0.5972; 0.4704 0.9791 0.5077; 0.4743 0.4801 0.5069; 0.9182 0.8723 0.4931; 0.9220 0.3733 0.4923; 0.1392 0.7621 0.4028; 0.1364 0.2557 0.4022; 0.5914 0.1556 0.3847; 0.5799 0.6571 0.3837; 0.8087 0.5481 0.2989; 0.7824 0.0326 0.2882; 0.2603 0.9471 0.2807; 0.2261 0.4009 0.2806"}}, "notes_on_the_results": {"doubts": ["Any faces with which it leaves its phase are passed over, so its faces needn't be those that it has at other thicknesses.", "No barrier towards the lower film was calculated, so this one may only rest on a shoulder on the way there."]}, "run_times": ["a crystal's r²SCAN+rVV10 relaxation in VASP, with steps from PET-MAD, 3 runs (12 to 24 atoms): 415 to 482 s each on 16 vCPUs (AMD EPYC).", "a search of the faces with the learned potential PET-MAD, 2 runs (60 atoms): 134 to 283 s each on 16 vCPUs (AMD EPYC).", "a film's r²SCAN+rVV10 relaxation in VASP, with steps from PET-MAD, 4 runs (60 atoms): 542 to 1,069 s each on 16 vCPUs (AMD EPYC, Intel Xeon).", "relaxations with the learned potential PET-MAD, 2 runs (60 atoms): 80 to 91 s each on 8 vCPUs (AMD EPYC).", "a film's single points in VASP, in r²SCAN+rVV10, r²SCAN, PBEsol and the LDA, with Bader's charges by critic2 (60 atoms): 1,316 s on 16 vCPUs (Intel Xeon).", "a film's one-shot HSE06 single point in VASP, after one in r²SCAN+rVV10 (60 atoms): 1,336 s on 16 vCPUs (AMD EPYC).", "a crystal's single points in VASP, in r²SCAN+rVV10, r²SCAN, PBEsol and the LDA, with Bader's charges by critic2 (12 atoms): 211 s on 8 vCPUs (AMD EPYC).", "a crystal's one-shot HSE06 single point in VASP, after one in r²SCAN+rVV10, 3 runs (12 atoms): 135 to 242 s each on 8 vCPUs (AMD EPYC).", "a crystal's single points in VASP, in r²SCAN+rVV10, r²SCAN, PBEsol and the LDA, with Bader's charges by critic2, 2 runs (12 atoms): 176 to 228 s each on 16 vCPUs (AMD EPYC).", "a crystal's r²SCAN+rVV10 relaxation in VASP, with steps from PET-MAD, 6 runs (12 atoms): 264 to 519 s each on 8 vCPUs (AMD EPYC)."]}